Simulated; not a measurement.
{"formula": "NaBiCdO4", "space_group": "Imma", "property": "refractive index and optical absorption", "method": {"name": "r²SCAN by independent particles, moved to HSE06's gap, without excitons, local fields, phonons or spin–orbit coupling", "program": "dft", "known_error": "In our tests on 54 crystals with direct gaps over 1.2 eV, it missed the refractive index measured below the gap by 3% on average, while Abbe numbers were about a quarter too high, and absorption near the edge was often only half the measured."}, "notes": ["The onsets share the error of HSE06's gap. In our tests on 31 oxides and halides of Zn, Cd, Ga, In, Ge, Sn or Sb, HSE06's gap was nearly always narrower than the measured one, by 0.55 eV on average.", "The remaining notes are on the crystal's structure and ground state.", "The gap of an oxide of Zn, Cd, In or tetravalent Sn in r²SCAN is often half the real one."], "caution": "Some of these results are doubtful; see the notes after them.", "structure": {"cell": {"a": 6.602, "b": 6.674, "c": 9.599}, "sites": [["Na", "4e", 0, 0.25, 0.6106], ["Bi", "4c", 0.25, 0.25, 0.25], ["Cd", "4a", 0, 0, 0], ["O", "8h", 0, 0.036, 0.248], ["O", "8i", 0.2324, 0.25, 0.0366]], "relaxed_in": "r²SCAN", "starting_structure": "a calculated one from the Alexandria database"}, "values": {"refractive_index_at_long_wavelengths": 1.97, "electronic_permittivity": 3.9, "refractive_index_at_589_nm": 2.08, "refractive_index_at_589_nm_by_polarisation": {"along a": 2.11, "along b": 1.99, "along c": 2.13}, "birefringence_at_long_wavelengths": 0.127, "birefringence_at_589_nm": 0.147, "abbe_number": null, "onset_of_direct_absorption_at_1_per_μm_eV": 2.78, "onset_above_band_gap_eV": 0.91, "onset_of_direct_absorption_at_10_per_μm_eV": 3.29, "direct_absorption_at_589_nm_per_μm": 0.11, "efficiency_of_an_ideal_solar_cell_0.5_μm_thick_by_direct_absorption_percent": 9.1}, "ground_state": {"method": "r²SCAN", "program": "dft", "energy_above_hull_meV_per_atom": 16, "magnetic_order": "none"}, "notes_on_the_results": {"notes": ["Every transition is moved up by 1.00 eV, which makes the least direct gap 1.90 eV, as in HSE06. The band gap in HSE06 is 1.88 eV, and without phonons nothing is absorbed between the two.", "The transition across r²SCAN's least direct gap, at Γ, is forbidden or nearly so: its Kane energy 2|p|²/m is under 0.01 eV. The first transition at that point whose mean Kane energy is 1 eV or more lies 1.22 eV higher.", "Direct absorption that is under 1 per μm, but can still matter in a thick piece, begins at the least direct gap of 1.90 eV.", "Some polarisation reaches 1 per μm at 2.62 eV, and at 3.05 eV all of them do, a spread of 0.43 eV. By axis, it is first reached at 2.62 eV along a, 3.05 eV along b and 2.88 eV along c.", "Up to 9 eV, the mean ε₂, smoothed by 0.1 eV, has peaks of 1.8 at 3.9 eV, 6.7 at 7.1 eV and 4.5 at 8.2 eV.", "Light of 589 nm lies above the direct gap, so the index there is the real part of a complex one, which we haven't tested and which can change fast with the wavelength. The mean index rises by 0.0908 from 656 to 486 nm, for an Abbe number of 11.9, which doesn't count, since the crystal absorbs at or near those wavelengths.", "Sunlight (AM1.5G) offers 17.6 mA/cm² above the band gap of 1.88 eV, of which a film 500 nm thick on a mirror, with no reflection at its front, absorbs 6.4. With only the radiative loss of a perfect absorber with that gap, a film's efficiency would be 9.1%. That is as uncertain as the absorption near the edge.", "The shift exceeds the gap that it corrects, so the strength of the absorption near the edge is uncertain. If p, d or f levels of Bi form a band edge, spin–orbit coupling mixes them, which can brighten a weak or forbidden transition, though not one that parity forbids, and can shrink the spread between polarisations."]}, "run_times": {"this_property": ["HSE06 single point (14 atoms, 4×4×4 k-mesh): 14 s on 16 vCPUs (AMD EPYC).", "r²SCAN single point with independent-particle optics (14 atoms, 144 k-points, 36-point k-mesh for the optics, 113 bands, k·p interpolation between the k-points): 49 s on 4 vCPUs (AMD EPYC).", "r²SCAN single point with independent-particle optics (14 atoms, 144 k-points, 1 k-point for the optics, 19 empty bands): 17 s on 4 vCPUs (AMD EPYC).", "Together these used 8.1 vCPU-minutes."]}}